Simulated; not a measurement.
{"formula": "SbBrF8", "space_group": "Pcca", "property": "Mössbauer parameters", "of": {"nucleus": "121Sb"}, "method": {"name": "r²SCAN+rVV10", "program": "dft", "known_error": "In our tests its isomer shifts missed 16 measured ones by 0.5 mm/s on average, and its quadrupole couplings missed 83 measured ones of various elements, three of them Sb's, by 10% in the median."}, "notes": ["The parameters are for atoms at rest. Velocities are for the γ ray of 37.13 keV. The coupling is eQVzz, for the ground level's tabulated quadrupole moment Q of −543 mb (Stone, IAEA, INDC(NDS)-0833, 2021).", "The isomer shift is against InSb, from the density at the nucleus by a straight line that is fitted to the measured shifts of 16 sites. In our tests that line put InSb itself at +0.47 mm/s, and not at zero. How well it ranks similar crystals hasn't been tested.", "Spin–orbit coupling is left out, which can move the gradients at and beside Sb. In our tests it moved some heavy elements' by next to nothing, and Bi's in Bi₂Se₃ by over half.", "The remaining notes are on the crystal's structure and ground state.", "In a crystal of molecules, the gap in r²SCAN+rVV10 was typically 35 to 45% narrower than by G₀W₀ in our tests."], "structure": {"cell": {"a": 9.727, "b": 5.764, "c": 10.623}, "sites": [["Sb", "4c", 0, 0.3948, 0.25], ["Br", "4d", 0.25, 0, 0.0334], ["F", "8f", 0.1029, 0.3756, 0.3988], ["F", "8f", 0.1124, 0.1428, 0.1836], ["F", "8f", 0.1186, 0.3832, 0.6817], ["F", "8f", 0.1393, 0.1168, 0.922]], "relaxed_in": "r²SCAN+rVV10", "starting_structure": "a measured one from the Crystallography Open Database"}, "values": {"sites": {"Sb": {"isomer_shift_mm_per_s": 9.82, "quadrupole_coupling_mm_per_s": 3.14, "Vzz_1e21_V_per_m2": -7.16, "asymmetry": 0.28, "Vzz_axis": "towards a neighbouring F"}}}, "ground_state": {"method": "r²SCAN+rVV10", "program": "dft", "energy_above_hull_meV_per_atom": 0, "magnetic_order": "none"}, "notes_on_the_results": {"notes": ["By Löwdin's projections, Sb's valence shell holds 0.87 s and 1.45 p electrons, of which the p orbital along the axis of Vzz holds 0.48 electrons, and the two across it 0.48 each on average. These counts move charge from anions to cations, so they compare only between sites with like neighbours, and to about 0.03 electron. In our tests an imbalance of under 0.2 electron followed the gradient poorly. In a few test crystals an s electron was worth about −19 mm/s of shift, and a p electron +1.", "The remaining notes are on the crystal's structure and ground state.", "Its volume ends 7% smaller than in the measured structure from which it began. The calculation leaves out thermal and zero-point expansion."]}, "run_times": {"this_property": ["r²SCAN+rVV10 single point with electric field gradients (40 atoms, 72 k-points): 19 s on 16 vCPUs (Intel Xeon).", "r²SCAN+rVV10 single point (40 atoms, 72 k-points): 32 s on 16 vCPUs (Intel Xeon).", "Together these used 14 vCPU-minutes."]}}